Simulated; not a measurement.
{"material": "amorphous SiO₂/largely crystalline HfO₂ with an oxide layer of 75% Zr and 25% Sc", "family": "dipole layers between amorphous silica and largely crystalline hafnia", "design": {"dopant": "Zr", "codopant": "Sc", "share": 25}, "added_cations_1e14_per_cm2": {"Sc": 1.81, "Zr": 5.44}, "method": "Learned potentials made this structure. NEP89 quenched the two films, and PET-MAD relaxed them, and then, with every mass set to 25 u, melted the middle of the stack at 5000 K, held it at 3200 K for 4.5 ps, cooled it to 1400 K in 9 ps and then to 100 K, and relaxed it. r²SCAN at 500 eV (PAW, Γ point, dipole correction) then relaxed it for up to 12 steps, towards 0.12 eV/Å. Atoms tagged 0 stayed where the potentials put them, and those tagged 2 moved as one body. The undoped stacks' and crystalline oxides' values were calculated beforehand in the DFT code, with the same PAW files. A threshold shift is the vacuum step of a blank, which is the same stack with a layer of HfO₂, less this stack's.", "check_against_measurements": "This method missed its check: for six elements, differences between mean shifts were 0.32 V off, where 0.25 was allowed and predicting no change gives 0.44. That supports a large change's direction, and not its size. The other quantities are unchecked. Measured with Sc alone, in other stacks: −0.05 V for a whole film of its oxide, with fixed charge taken out (Adachi et al., ECS Transactions 11(4), 157, 2007). No measured shift was compared for Zr.", "limits": "There is no silicon channel, gate metal or fixed charge, and the layer was put at the interface by hand. The potentials have no explicit long-range electrostatics. PET-MAD's energies favour large dipoles more than r²SCAN's do, so it probably exaggerates differences between layers. The slab's free faces can set its gap. The melt's height is fixed by an assumed volume for each oxide, which the added thickness mostly repeats.", "note": "This is one small glass. Its step scatters from glass to glass by 0.6 to 1.2 V, depending on the layer, so only the mean of many is a prediction. A state's shares are as the DFT code divides it among the atoms, and another division would give other shares.", "zero_of_the_shifts": "The blank only adds HfO₂ to HfO₂, which should shift nothing, yet its vacuum step lies 0.26 ± 0.05 V from that of the stack with no layer, for an unknown cause. So the zero of these shifts is unsure by about that much, and those from the blank were mostly more negative than the measured ones. This layer's mean shift is negative from the blank and positive from the stack with no layer, so the calculation doesn't show which way it moves a threshold.", "threshold_shift_of_all_cells_V": {"mean": -0.095, "standard_error": 0.066, "cells": 127, "mean_from_the_stack_with_no_layer": 0.167}, "r2SCAN": {"vacuum_step_hafnia_less_silica_eV": -1.247, "slab_gap_eV": 4.187, "highest_filled_state_shares": {"O": 0.93, "Si": 0.0, "Hf": 0.03, "Zr": 0.01, "Sc": 0.02}, "lowest_empty_state_shares": {"O": 0.35, "Si": 0.01, "Hf": 0.05, "Zr": 0.57, "Sc": 0.01}, "threshold_shift_V": 0.45, "largest_force_left_eV_per_angstrom": 0.06, "dopants": {"Sc": {"effective_coordination_number": 4.9, "oxygen_bond_angstrom": 2.086, "share_of_its_oxygens_on_Si": 0.1, "share_of_its_oxygens_on_Hf": 0.8}, "Zr": {"effective_coordination_number": 5.74, "oxygen_bond_angstrom": 2.114, "share_of_its_oxygens_on_Si": 0.12, "share_of_its_oxygens_on_Hf": 0.77}}, "Si_O_Si_bridges": 46, "oxygens_on_one_Si": 4, "O_O_bonds": 0}, "structure_from_the_learned_potentials": {"cell_angstrom": [10.5, 10.5, 29.0], "elements": "O Si O O Si O O O Si O O O Si Si O O Si O O Si Si Si O O O O O O O Si Si O O Si O Si Si O Si O O O O O O O Si O O Si O Si O Si O Si O O O Si O O O Si O O Si Si O O O O O O Hf O O Hf O Hf O Hf O O Hf O O O O O O Hf O O Hf Hf O O Hf O Hf O O O O O O Hf Hf Hf O Hf O Hf Hf O Hf O O O O Hf O O O Hf Hf O O Hf O O O Hf O O Hf O O O Hf O O O Zr Zr O O Zr O Sc O O O O O Sc O O O Zr O Zr O O O Zr", "tags": "11101001111001111000000001101101110011010000100011111010011010010000101122212222121121212211212111112211211111222112112211221221122212111222122111111111111111111111111", "positions_angstrom": [[10.475, 7.737, 12.126], [9.821, 9.184, 11.823], [5.962, 6.142, 9.087], [5.727, 4.44, 7.259], [3.15, 8.335, 10.795], [9.86, 3.636, 5.86], [4.069, 10.345, 7.598], [7.67, 7.841, 10.338], [0.638, 1.386, 11.899], [6.797, 3.747, 9.554], [3.217, 7.355, 12.04], [3.89, 1.062, 5.256], [5.192, 7.603, 6.044], [6.0, 0.737, 10.859], [6.96, 5.673, 15.71], [3.184, 5.815, 9.134], [1.681, 6.458, 9.26], [2.062, 2.992, 5.608], [9.553, 6.292, 6.018], [6.739, 4.906, 8.417], [4.602, 10.347, 6.053], [10.162, 10.208, 6.486], [0.714, 2.523, 7.796], [4.682, 3.587, 5.172], [3.867, 2.398, 7.514], [8.354, 9.247, 12.502], [2.195, 1.658, 12.184], [0.279, 1.008, 5.688], [8.872, 2.272, 8.984], [8.548, 8.676, 9.28], [3.622, 2.554, 5.895], [0.905, 5.762, 10.548], [4.779, 1.336, 11.751], [7.112, 8.494, 11.711], [6.201, 0.14, 6.221], [4.479, 6.776, 8.887], [0.532, 6.196, 12.09], [0.401, 1.571, 10.321], [4.22, 1.172, 8.54], [3.114, 1.32, 9.708], [7.399, 4.626, 5.284], [4.439, 8.884, 5.346], [8.222, 4.952, 7.731], [5.248, 6.187, 5.249], [5.641, 1.022, 9.29], [1.017, 6.368, 7.725], [5.783, 4.693, 5.667], [9.318, 7.638, 8.353], [9.843, 5.246, 12.69], [9.31, 3.736, 12.772], [3.04, 9.839, 11.338], [3.294, 0.921, 11.273], [0.215, 10.407, 12.384], [8.778, 4.847, 6.184], [6.121, 9.707, 11.302], [7.301, 9.563, 6.723], [8.658, 9.953, 5.944], [10.327, 2.404, 12.902], [1.886, 8.001, 9.775], [10.303, 7.266, 7.109], [7.373, 1.535, 11.064], [10.142, 0.188, 8.04], [4.367, 7.405, 7.414], [7.92, 2.786, 10.179], [7.586, 9.566, 8.326], [0.325, 8.695, 6.455], [10.347, 1.604, 8.807], [0.586, 2.57, 6.18], [8.674, 3.625, 11.313], [6.732, 8.081, 6.321], [9.603, 9.469, 10.236], [4.46, 8.046, 9.89], [8.631, 9.472, 21.814], [5.132, 6.749, 22.013], [1.633, 8.223, 23.399], [6.895, 10.373, 20.145], [3.374, 1.827, 23.823], [10.379, 0.387, 22.293], [5.125, 4.22, 21.817], [10.379, 5.636, 22.3], [10.407, 5.535, 20.174], [5.134, 8.222, 23.404], [1.284, 0.006, 17.936], [6.577, 8.675, 16.078], [6.88, 0.385, 22.3], [4.685, 7.957, 18.962], [6.878, 1.825, 23.828], [7.93, 2.529, 19.188], [10.382, 9.518, 23.766], [1.63, 6.748, 22.011], [10.273, 8.328, 20.008], [8.681, 4.21, 19.726], [1.628, 1.499, 22.007], [0.082, 7.993, 16.782], [8.626, 2.972, 23.404], [1.514, 9.544, 19.721], [3.321, 8.784, 16.787], [3.329, 5.125, 20.142], [6.468, 7.278, 14.6], [1.481, 5.565, 18.051], [1.626, 2.971, 23.4], [6.885, 9.518, 23.776], [4.614, 5.397, 17.76], [8.86, 0.247, 17.965], [3.381, 7.079, 23.823], [1.867, 7.766, 18.972], [3.316, 0.0, 20.126], [5.156, 4.454, 19.513], [1.501, 4.291, 19.645], [3.26, 6.988, 17.785], [10.378, 1.824, 23.824], [3.38, 5.636, 22.298], [8.631, 6.749, 22.012], [4.761, 9.818, 15.951], [1.747, 4.309, 16.337], [8.629, 1.502, 22.011], [10.295, 6.987, 18.509], [4.752, 8.606, 14.335], [3.384, 9.521, 23.774], [10.383, 7.076, 23.827], [10.415, 3.003, 19.749], [8.726, 9.61, 19.648], [5.137, 9.469, 21.818], [5.13, 1.498, 22.014], [6.91, 5.233, 20.128], [8.633, 8.222, 23.401], [6.879, 5.634, 22.301], [1.705, 3.056, 18.023], [9.096, 2.637, 16.859], [3.379, 0.385, 22.297], [6.869, 4.267, 23.778], [1.636, 9.47, 21.813], [0.678, 1.679, 15.978], [5.126, 2.973, 23.402], [5.364, 2.727, 18.764], [10.398, 0.348, 20.114], [6.94, 1.76, 17.651], [8.62, 4.221, 21.82], [6.884, 7.075, 23.828], [1.626, 4.22, 21.817], [5.067, 9.738, 19.526], [10.372, 4.267, 23.774], [3.375, 4.27, 23.775], [2.469, 6.28, 15.922], [8.563, 9.085, 16.347], [8.476, 4.537, 16.139], [3.293, 0.463, 15.337], [8.456, 8.145, 18.274], [1.59, 10.124, 15.871], [10.004, 10.11, 15.192], [5.094, 4.554, 15.946], [3.383, 3.681, 15.588], [7.644, 0.649, 15.767], [5.529, 0.163, 17.735], [10.436, 5.024, 15.596], [6.652, 3.286, 16.421], [0.219, 7.058, 14.975], [8.987, 5.307, 18.006], [8.69, 7.562, 14.943], [1.68, 8.522, 14.579], [9.329, 1.52, 15.093], [4.812, 6.03, 14.545], [0.028, 1.67, 18.164], [6.582, 7.328, 12.63], [1.493, 6.09, 13.387], [8.54, 3.435, 14.175], [3.211, 7.208, 14.03]]}, "structure_after_r2SCAN": {"cell_angstrom": [10.5, 10.5, 29.0], "elements": "O Si O O Si O O O Si O O O Si Si O O Si O O Si Si Si O O O O O O O Si Si O O Si O Si Si O Si O O O O O O O Si O O Si O Si O Si O Si O O O Si O O O Si O O Si Si O O O O O O Hf O O Hf O Hf O Hf O O Hf O O O O O O Hf O O Hf Hf O O Hf O Hf O O O O O O Hf Hf Hf O Hf O Hf Hf O Hf O O O O Hf O O O Hf Hf O O Hf O O O Hf O O Hf O O O Hf O O O Zr Zr O O Zr O Sc O O O O O Sc O O O Zr O Zr O O O Zr", "tags": "11101001111001111000000001101101110011010000100011111010011010010000101122212222121121212211212111112211211111222112112211221221122212111222122111111111111111111111111", "positions_angstrom": [[10.454, 7.797, 12.109], [9.791, 9.241, 11.817], [5.966, 6.146, 9.079], [5.727, 4.44, 7.259], [3.126, 8.346, 10.792], [9.86, 3.636, 5.86], [4.069, 10.345, 7.598], [7.667, 7.843, 10.351], [0.626, 1.446, 11.899], [6.776, 3.735, 9.536], [3.11, 7.374, 12.042], [3.89, 1.062, 5.256], [5.192, 7.603, 6.044], [5.992, 0.759, 10.848], [6.789, 5.76, 15.756], [3.178, 5.823, 9.137], [1.678, 6.476, 9.257], [2.062, 2.992, 5.608], [9.553, 6.292, 6.018], [6.739, 4.906, 8.417], [4.602, 10.347, 6.053], [10.162, 10.208, 6.486], [0.714, 2.523, 7.796], [4.682, 3.587, 5.172], [3.867, 2.398, 7.514], [8.323, 9.28, 12.49], [2.19, 1.684, 12.178], [0.279, 1.008, 5.688], [8.862, 2.258, 8.967], [8.542, 8.674, 9.283], [3.622, 2.554, 5.895], [0.881, 5.8, 10.544], [4.769, 1.36, 11.736], [7.086, 8.516, 11.708], [6.201, 0.14, 6.221], [4.479, 6.776, 8.887], [0.479, 6.248, 12.077], [0.403, 1.595, 10.315], [4.22, 1.172, 8.54], [3.108, 1.318, 9.698], [7.399, 4.626, 5.284], [4.439, 8.884, 5.346], [8.222, 4.952, 7.731], [5.248, 6.187, 5.249], [5.645, 1.044, 9.278], [1.017, 6.368, 7.725], [5.783, 4.693, 5.667], [9.318, 7.638, 8.353], [9.748, 5.323, 12.636], [9.266, 3.796, 12.735], [3.032, 9.854, 11.331], [3.282, 0.935, 11.267], [0.163, 10.478, 12.386], [8.778, 4.847, 6.184], [6.106, 9.728, 11.274], [7.301, 9.563, 6.723], [8.658, 9.953, 5.944], [10.325, 2.504, 12.864], [1.885, 8.027, 9.737], [10.303, 7.266, 7.109], [7.369, 1.548, 11.064], [10.142, 0.188, 8.04], [4.367, 7.405, 7.414], [7.912, 2.786, 10.156], [7.586, 9.566, 8.326], [0.325, 8.695, 6.455], [10.347, 1.604, 8.807], [0.586, 2.57, 6.18], [8.668, 3.652, 11.263], [6.732, 8.081, 6.321], [9.581, 9.5, 10.226], [4.451, 8.029, 9.913], [8.416, 9.584, 21.804], [4.917, 6.861, 22.003], [1.417, 8.335, 23.389], [6.69, 10.497, 20.132], [3.158, 1.939, 23.813], [10.163, 0.499, 22.283], [4.91, 4.332, 21.806], [10.163, 5.748, 22.29], [10.194, 5.651, 20.163], [4.919, 8.334, 23.393], [1.071, 0.104, 17.938], [6.407, 8.762, 16.081], [6.664, 0.497, 22.29], [4.473, 8.084, 18.979], [6.662, 1.937, 23.818], [7.792, 2.623, 19.125], [10.167, 9.63, 23.756], [1.414, 6.86, 22.001], [10.071, 8.442, 19.996], [8.482, 4.317, 19.71], [1.413, 1.611, 21.997], [-0.103, 8.091, 16.77], [8.411, 3.084, 23.394], [1.306, 9.652, 19.712], [3.14, 8.855, 16.783], [3.119, 5.256, 20.124], [6.313, 7.352, 14.618], [1.271, 5.658, 18.041], [1.411, 3.083, 23.39], [6.67, 9.63, 23.766], [4.438, 5.502, 17.756], [8.666, 0.331, 17.95], [3.166, 7.191, 23.813], [1.652, 7.876, 18.956], [3.101, 0.121, 20.116], [4.957, 4.568, 19.508], [1.298, 4.399, 19.634], [3.061, 7.074, 17.803], [10.163, 1.936, 23.814], [3.164, 5.748, 22.288], [8.416, 6.861, 22.002], [4.578, 9.891, 15.943], [1.565, 4.375, 16.335], [8.413, 1.614, 22.001], [10.1, 7.092, 18.505], [4.595, 8.669, 14.333], [3.169, 9.633, 23.764], [10.168, 7.188, 23.817], [10.214, 3.12, 19.75], [8.512, 9.711, 19.634], [4.922, 9.582, 21.808], [4.914, 1.61, 22.004], [6.709, 5.332, 20.113], [8.418, 8.334, 23.391], [6.664, 5.746, 22.291], [1.51, 3.148, 18.034], [8.925, 2.721, 16.824], [3.164, 0.497, 22.287], [6.654, 4.379, 23.767], [1.42, 9.582, 21.803], [0.506, 1.758, 15.975], [4.911, 3.085, 23.392], [5.215, 2.861, 18.73], [10.183, 0.458, 20.107], [6.762, 1.848, 17.619], [8.405, 4.334, 21.809], [6.668, 7.187, 23.818], [1.411, 4.332, 21.807], [4.856, 9.865, 19.521], [10.156, 4.379, 23.764], [3.16, 4.382, 23.764], [2.306, 6.359, 15.938], [8.389, 9.176, 16.344], [8.312, 4.61, 16.111], [3.092, 0.508, 15.324], [8.26, 8.24, 18.265], [1.403, 10.179, 15.883], [9.841, 10.181, 15.18], [4.924, 4.625, 15.945], [3.203, 3.758, 15.604], [7.487, 0.724, 15.748], [5.332, 0.265, 17.717], [10.267, 5.109, 15.573], [6.493, 3.342, 16.347], [0.052, 7.139, 14.967], [8.8, 5.389, 17.981], [8.518, 7.637, 14.943], [1.508, 8.579, 14.578], [9.173, 1.586, 15.075], [4.663, 6.092, 14.537], [-0.191, 1.774, 18.174], [6.5, 7.398, 12.65], [1.391, 6.114, 13.405], [8.455, 3.496, 14.113], [3.061, 7.264, 14.049]]}, "run_times": ["melt and quench of 2 cells with the learned potential PET-MAD, 64 runs (167 atoms): 2,352 to 5,204 s each on 4 vCPUs (AMD EPYC, Intel Xeon).", "r²SCAN relaxation, 128 runs (167 atoms): 99 to 1,208 s each on 16 vCPUs (AMD EPYC, Intel Xeon).", "HSE06 single point, 4 runs (167 atoms): 460 to 646 s each on 16 vCPUs (AMD EPYC)."]}